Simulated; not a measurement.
{"series": "The perfect basal screw dislocation, in its lowest form found, in wurtzite crystals", "what_changes": "the host", "about": "These values are gathered from the members' own records, and the series may have further members that aren't given here. A pair of members is compared in the methods that have both. The methods disagree on it if two put it in opposite orders, each by more than any stated margin, and it's otherwise too close to tell if one is within that margin. Signs are counted likewise. A percentage is null where the mean size is within the margin. Agreement between methods doesn't show that they're right.", "quantities": [{"quantity": "the excess energy in that array, in eV for each Å of line", "methods_and_checks": ["Plane-wave PAW DFT, on periodic arrays of dislocations 1 to 4 nm apart. r²SCAN relaxed the structures, and the other methods are single points. This kind of calculation missed its check against measurements. Only 4 of 11 HSE06 level depths were within a factor of 1.5 (median error 61%), and those of partials in CdTe, ZnSe and GaN, which charge each other in these cells, were 680–850% too deep. r²SCAN matched 9 of 11 imaged forms, no better than guessing, missing AlN's edge and GaN's mixed core. Two spacings in CdTe were 1% and 11% too wide. Energies and bond lengths are unchecked."], "members": [{"member": "AlN", "r²SCAN": 1.557, "HSE06": 1.543, "dielectric-dependent r²SCAN hybrid": 1.644}, {"member": "GaN", "note": "In HSE06 the lowest form narrows the gap by 0.39 eV, about 200% more than the 0.128 eV from cathodoluminescence (J. Appl. Phys. 131, 125707).", "r²SCAN": 1.354, "HSE06": 1.385, "dielectric-dependent r²SCAN hybrid": 1.444}, {"member": "ZnO", "r²SCAN": 0.561, "HSE06": 0.618, "dielectric-dependent r²SCAN hybrid": 0.631}, {"member": "InN", "note": "In r²SCAN this cell has little or no gap, so its energy and structure may depend on the few k-points along the line, and a hybrid's gap or moments there can be false.", "r²SCAN": 0.867, "HSE06": 0.945, "LAK": 0.935}], "agreement": {"margin": 0.005, "all methods": {"on_each_member's_sign": {"agree": 4, "disagree": 0}, "on_each_pair's_order": {"agree": 6, "disagree": 0}}, "HSE06 against r²SCAN": {"on_each_member's_sign": {"agree": 4, "disagree": 0}, "on_each_pair's_order": {"agree": 6, "disagree": 0}, "mean_difference": 0.038, "mean_absolute_difference_as_percent_of_the_mean_size": 4.1, "mean_absolute_difference_in_changes_between_members_as_percent_of_their_mean_size": 8.7}, "dielectric-dependent r²SCAN hybrid against r²SCAN": {"on_each_member's_sign": {"agree": 3, "disagree": 0}, "on_each_pair's_order": {"agree": 3, "disagree": 0}, "mean_difference": 0.0823, "mean_absolute_difference_as_percent_of_the_mean_size": 7.1, "mean_absolute_difference_in_changes_between_members_as_percent_of_their_mean_size": 2.0}}}, {"quantity": "how far the array's Kohn–Sham gap lies below the crystal's, in eV", "methods_and_checks": ["Plane-wave PAW DFT, on periodic arrays of dislocations 1 to 4 nm apart. r²SCAN relaxed the structures, and the other methods are single points. This kind of calculation missed its check against measurements. Only 4 of 11 HSE06 level depths were within a factor of 1.5 (median error 61%), and those of partials in CdTe, ZnSe and GaN, which charge each other in these cells, were 680–850% too deep. r²SCAN matched 9 of 11 imaged forms, no better than guessing, missing AlN's edge and GaN's mixed core. Two spacings in CdTe were 1% and 11% too wide. Energies and bond lengths are unchecked."], "members": [{"member": "AlN", "r²SCAN": 0.59, "HSE06": 0.58, "dielectric-dependent r²SCAN hybrid": 0.59}, {"member": "GaN", "note": "In HSE06 the lowest form narrows the gap by 0.39 eV, about 200% more than the 0.128 eV from cathodoluminescence (J. Appl. Phys. 131, 125707).", "r²SCAN": 0.38, "HSE06": 0.39, "dielectric-dependent r²SCAN hybrid": 0.39}, {"member": "ZnO", "r²SCAN": 0.08, "HSE06": 0.11, "dielectric-dependent r²SCAN hybrid": 0.1}, {"member": "InN", "note": "In r²SCAN this cell has little or no gap, so its energy and structure may depend on the few k-points along the line, and a hybrid's gap or moments there can be false.", "r²SCAN": 0.08, "HSE06": 0.23, "LAK": 0.17}], "agreement": {"margin": 0.03, "all methods": {"on_each_member's_sign": {"agree": 4, "disagree": 0}, "on_each_pair's_order": {"agree": 5, "disagree": 0, "too_close_to_tell": 1}}, "HSE06 against r²SCAN": {"on_each_member's_sign": {"agree": 4, "disagree": 0}, "on_each_pair's_order": {"agree": 5, "disagree": 0, "too_close_to_tell": 1}, "mean_difference": 0.045, "mean_absolute_difference_as_percent_of_the_mean_size": 17.7, "mean_absolute_difference_in_changes_between_members_as_percent_of_their_mean_size": 27.3}, "dielectric-dependent r²SCAN hybrid against r²SCAN": {"on_each_member's_sign": {"agree": 3, "disagree": 0}, "on_each_pair's_order": {"agree": 3, "disagree": 0}, "mean_difference": 0.01, "mean_absolute_difference_as_percent_of_the_mean_size": 2.9, "mean_absolute_difference_in_changes_between_members_as_percent_of_their_mean_size": 3.9}}}]}